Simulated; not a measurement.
{"material": "amorphous Sr₀.₅Ta₀.₅O₁.₀₇N₀.₄₆ on 4H-SiC", "family": "amorphous insulators on GaN and silicon carbide", "design": {"channel": "4H-SiC", "host": "Ta", "guest": "Sr", "share": 0.5, "nitrogen": 0.3}, "what": "one periodic stack of amorphous Sr₀.₅Ta₀.₅O₁.₀₇N₀.₄₆ and 4H-SiC(0001), with two interfaces", "formula": "Sr19Ta19C120H24N21O47Si120", "method": "Quenched from the melt with the learned potential PET-MAD, and partly relaxed in r²SCAN with the channel's inner planes held. The barriers use this stack's line-up, HSE06 edges for the channel, and dielectric-dependent PBE0 edges for the vibrating glass. The channel is two mirrored halves, whose backs are capped with hydrogen and face each other across a gap.", "check_against_measurements": {"summary": "Barriers for holes were compared with 18 photoemission values from three groups, mostly of simple oxides on GaN. A change of insulator within one group's values was 0.63 eV off, against 1.03 eV for predicting no change, but among the metal oxides alone it was hardly better than predicting no change. Barriers for electrons failed the same check (1.6 eV off, no better than no change), and oxynitrides, the interface's own dipole and the other properties are unchecked.", "properties": {"barrier for holes": {"bar": "missed, with an error in a change of 0.63 eV, where 0.5 was allowed and predicting no change gives 1.03", "least_change_taken_as_resolved": "0.65 eV"}}, "failed": {"barrier for electrons": "an error in a change of 1.63 eV, against a bar of 0.50 and 1.60 for predicting no change"}}, "known_limit": "Against 12 measured cases on GaN and SiC, ten of this method's conduction edges were within about 0.8 eV, as often high as low. MgO's was about 3 eV too low, and that of an oxide of Al and Ti 1.5 eV too high. So a change in the barrier for electrons between insulators was no better than predicting none.", "caveats": ["By our own rule, a cell is partly crystallised if its cations' strongest Bragg peak is over half a perfect crystal's. Glassy ones have 0.15 to 0.4 of it, and some lie between.", "The hybrid's gaps of these glasses can miss those of real films by about 2 eV either way. Silica's is 9.9 eV against a measured 8.9 (Afanas'ev and Stesmans, 2000), and MgO's barriers on GaN are 2.3 eV for holes and 0.1 for electrons, against a measured 1.2 and 2.8 (Supardan and colleagues, 2019)."], "quench_ps": 14.1, "partly_crystallised": false, "strongest_bragg_peak_of_the_cations": 0.253, "barriers_ev": {"electrons": 0.128, "holes": 1.418}, "r2scan_gap_at_one_k_point_ev": 0.679, "largest_force_left_ev_angstrom": 0.073, "structure_from_learned_potential": {"lattice_angstrom": [[9.228, 5.328, 0.0], [-9.228, 5.328, 0.0], [0.0, 0.0, 47.604]], "sites_fractional": [["Si", 0.9973, 0.5065, 0.5785], ["Si", 0.1883, 0.8325, 0.5738], ["Si", 0.0032, 0.0004, 0.5772], ["Si", 0.1653, 0.3435, 0.5782], ["Si", 0.3329, 0.6905, 0.5729], ["Si", 0.3288, 0.1747, 0.5762], ["Si", 0.5092, 0.5014, 0.5778], ["Si", 0.6614, 0.8322, 0.5758], ["Si", 0.4785, 0.9818, 0.5748], ["Si", 0.6567, 0.3285, 0.5785], ["Si", 0.8347, 0.6678, 0.5665], ["Si", 0.832, 0.1676, 0.5778], ["C", 0.1586, 0.6602, 0.5598], ["C", 0.3313, 0.0098, 0.5608], ["C", 0.1628, 0.1725, 0.5633], ["C", 0.3388, 0.512, 0.5654], ["C", 0.5046, 0.8369, 0.5595], ["C", 0.4984, 0.3343, 0.5623], ["C", 0.6679, 0.6699, 0.5618], ["C", 0.8334, 0.999, 0.5634], ["C", 0.6582, 0.1607, 0.5655], ["C", 0.8267, 0.4953, 0.5633], ["C", 0.0095, 0.8337, 0.564], ["C", 0.9962, 0.338, 0.5641], ["Si", 0.1648, 0.6645, 0.5215], ["Si", 0.3335, 0.0025, 0.522], ["Si", 0.1656, 0.1684, 0.5235], ["Si", 0.3342, 0.502, 0.524], ["Si", 0.5014, 0.8343, 0.5213], ["Si", 0.4995, 0.333, 0.5232], ["Si", 0.6656, 0.6668, 0.522], ["Si", 0.8336, 0.0008, 0.5237], ["Si", 0.6644, 0.165, 0.5241], ["Si", 0.8318, 0.4976, 0.5226], ["Si", 0.0027, 0.8344, 0.5225], ["Si", 0.9996, 0.3343, 0.524], ["C", 0.1667, 0.5, 0.5097], ["C", 0.3333, 0.8333, 0.5097], ["C", 0.1667, 1.0, 0.5097], ["C", 0.3333, 0.3333, 0.5097], ["C", 0.5, 0.6667, 0.5097], ["C", 0.5, 0.1667, 0.5097], ["C", 0.6667, 0.5, 0.5097], ["C", 0.8333, 0.8333, 0.5097], ["C", 0.6667, 1.0, 0.5097], ["C", 0.8333, 0.3333, 0.5097], ["C", 0.0, 0.6667, 0.5097], ["C", 0.0, 0.1667, 0.5097], ["Si", 0.1667, 0.5, 0.4699], ["Si", 0.3333, 0.8333, 0.4699], ["Si", 0.1667, 1.0, 0.4699], ["Si", 0.3333, 0.3333, 0.4699], ["Si", 0.5, 0.6667, 0.4699], ["Si", 0.5, 0.1667, 0.4699], ["Si", 0.6667, 0.5, 0.4699], ["Si", 0.8333, 0.8333, 0.4699], ["Si", 0.6667, 1.0, 0.4699], ["Si", 0.8333, 0.3333, 0.4699], ["Si", 0.0, 0.6667, 0.4699], ["Si", 0.0, 0.1667, 0.4699], ["C", 0.1667, 0.6667, 0.4566], ["C", 0.3333, 0.0, 0.4566], ["C", 0.1667, 0.1667, 0.4566], ["C", 0.3333, 0.5, 0.4566], ["C", 0.5, 0.8333, 0.4566], ["C", 0.5, 0.3333, 0.4566], ["C", 0.6667, 0.6667, 0.4566], ["C", 0.8333, 0.0, 0.4566], ["C", 0.6667, 0.1667, 0.4566], ["C", 0.8333, 0.5, 0.4566], ["C", 0.0, 0.8333, 0.4566], ["C", 0.0, 0.3333, 0.4566], ["Si", 0.1667, 0.6667, 0.417], ["Si", 0.3333, 0.0, 0.417], ["Si", 0.1667, 0.1667, 0.417], ["Si", 0.3333, 0.5, 0.417], ["Si", 0.5, 0.8333, 0.417], ["Si", 0.5, 0.3333, 0.417], ["Si", 0.6667, 0.6667, 0.417], ["Si", 0.8333, 0.0, 0.417], ["Si", 0.6667, 0.1667, 0.417], ["Si", 0.8333, 0.5, 0.417], ["Si", 0.0, 0.8333, 0.417], ["Si", 0.0, 0.3333, 0.417], ["C", 1.0, 0.5, 0.4039], ["C", 0.1667, 0.8333, 0.4039], ["C", 0.0, 0.0, 0.4039], ["C", 0.1667, 0.3333, 0.4039], ["C", 0.3333, 0.6667, 0.4039], ["C", 0.3333, 0.1667, 0.4039], ["C", 0.5, 0.5, 0.4039], ["C", 0.6667, 0.8333, 0.4039], ["C", 0.5, 1.0, 0.4039], ["C", 0.6667, 0.3333, 0.4039], ["C", 0.8333, 0.6667, 0.4039], ["C", 0.8333, 0.1667, 0.4039], ["Si", 1.0, 0.5, 0.3641], ["Si", 0.1667, 0.8333, 0.3641], ["Si", 0.0, 0.0, 0.3641], ["Si", 0.1667, 0.3333, 0.3641], ["Si", 0.3333, 0.6667, 0.3641], ["Si", 0.3333, 0.1667, 0.3641], ["Si", 0.5, 0.5, 0.3641], ["Si", 0.6667, 0.8333, 0.3641], ["Si", 0.5, 1.0, 0.3641], ["Si", 0.6667, 0.3333, 0.3641], ["Si", 0.8333, 0.6667, 0.3641], ["Si", 0.8333, 0.1667, 0.3641], ["C", 0.1667, 0.6667, 0.3509], ["C", 0.3333, 0.0, 0.3509], ["C", 0.1667, 0.1667, 0.3509], ["C", 0.3333, 0.5, 0.3509], ["C", 0.5, 0.8333, 0.3509], ["C", 0.5, 0.3333, 0.3509], ["C", 0.6667, 0.6667, 0.3509], ["C", 0.8333, 0.0, 0.3509], ["C", 0.6667, 0.1667, 0.3509], ["C", 0.8333, 0.5, 0.3509], ["C", 0.0, 0.8333, 0.3509], ["C", 0.0, 0.3333, 0.3509], ["H", 0.1667, 0.6667, 0.3284], ["H", 0.3333, 0.0, 0.3284], ["H", 0.1667, 0.1667, 0.3284], ["H", 0.3333, 0.5, 0.3284], ["H", 0.5, 0.8333, 0.3284], ["H", 0.5, 0.3333, 0.3284], ["H", 0.6667, 0.6667, 0.3284], ["H", 0.8333, 0.0, 0.3284], ["H", 0.6667, 0.1667, 0.3284], ["H", 0.8333, 0.5, 0.3284], ["H", 0.0, 0.8333, 0.3284], ["H", 0.0, 0.3333, 0.3284], ["Si", 0.9991, 0.5048, 0.9984], ["Si", 0.1602, 0.832, 0.9984], ["Si", 0.0011, 0.0038, 0.0014], ["Si", 0.165, 0.3368, 0.9991], ["Si", 0.3382, 0.6746, 0.9982], ["Si", 0.3321, 0.1707, 0.9998], ["Si", 0.497, 0.4979, 0.9996], ["Si", 0.6631, 0.8339, 0.002], ["Si", 0.4941, 0.004, 0.9979], ["Si", 0.6655, 0.3331, 0.9993], ["Si", 0.8297, 0.666, 0.0021], ["Si", 0.8332, 0.1682, 0.9988], ["C", 0.1668, 0.6686, 0.0121], ["C", 0.3274, 0.0005, 0.0123], ["C", 0.166, 0.1715, 0.0133], ["C", 0.3318, 0.5022, 0.0122], ["C", 0.5, 0.8393, 0.0132], ["C", 0.4994, 0.3341, 0.0134], ["C", 0.6626, 0.6657, 0.0135], ["C", 0.8324, 0.0018, 0.0135], ["C", 0.6657, 0.166, 0.0123], ["C", 0.8332, 0.5012, 0.0132], ["C", 0.9971, 0.8345, 0.0137], ["C", 0.9987, 0.3368, 0.0119], ["Si", 0.1668, 0.667, 0.0521], ["Si", 0.3323, 0.9999, 0.0522], ["Si", 0.1669, 0.1679, 0.0529], ["Si", 0.3327, 0.5002, 0.0523], ["Si", 0.4997, 0.8347, 0.0527], ["Si", 0.4999, 0.3333, 0.0528], ["Si", 0.6655, 0.6659, 0.0532], ["Si", 0.833, 0.0007, 0.0531], ["Si", 0.6664, 0.1661, 0.0522], ["Si", 0.8336, 0.5, 0.0528], ["Si", 0.0001, 0.8336, 0.0531], ["Si", 0.9999, 0.3344, 0.0523], ["C", 0.1667, 0.5, 0.066], ["C", 0.3333, 0.8333, 0.066], ["C", 0.1667, 1.0, 0.066], ["C", 0.3333, 0.3333, 0.066], ["C", 0.5, 0.6667, 0.066], ["C", 0.5, 0.1667, 0.066], ["C", 0.6667, 0.5, 0.066], ["C", 0.8333, 0.8333, 0.066], ["C", 0.6667, 1.0, 0.066], ["C", 0.8333, 0.3333, 0.066], ["C", 0.0, 0.6667, 0.066], ["C", 0.0, 0.1667, 0.066], ["Si", 0.1667, 0.5, 0.1058], ["Si", 0.3333, 0.8333, 0.1058], ["Si", 0.1667, 1.0, 0.1058], ["Si", 0.3333, 0.3333, 0.1058], ["Si", 0.5, 0.6667, 0.1058], ["Si", 0.5, 0.1667, 0.1058], ["Si", 0.6667, 0.5, 0.1058], ["Si", 0.8333, 0.8333, 0.1058], ["Si", 0.6667, 1.0, 0.1058], ["Si", 0.8333, 0.3333, 0.1058], ["Si", 0.0, 0.6667, 0.1058], ["Si", 0.0, 0.1667, 0.1058], ["C", 0.1667, 0.6667, 0.119], ["C", 0.3333, 0.0, 0.119], ["C", 0.1667, 0.1667, 0.119], ["C", 0.3333, 0.5, 0.119], ["C", 0.5, 0.8333, 0.119], ["C", 0.5, 0.3333, 0.119], ["C", 0.6667, 0.6667, 0.119], ["C", 0.8333, 0.0, 0.119], ["C", 0.6667, 0.1667, 0.119], ["C", 0.8333, 0.5, 0.119], ["C", 0.0, 0.8333, 0.119], ["C", 0.0, 0.3333, 0.119], ["Si", 0.1667, 0.6667, 0.1587], ["Si", 0.3333, 0.0, 0.1587], ["Si", 0.1667, 0.1667, 0.1587], ["Si", 0.3333, 0.5, 0.1587], ["Si", 0.5, 0.8333, 0.1587], ["Si", 0.5, 0.3333, 0.1587], ["Si", 0.6667, 0.6667, 0.1587], ["Si", 0.8333, 0.0, 0.1587], ["Si", 0.6667, 0.1667, 0.1587], ["Si", 0.8333, 0.5, 0.1587], ["Si", 0.0, 0.8333, 0.1587], ["Si", 0.0, 0.3333, 0.1587], ["C", 1.0, 0.5, 0.1718], ["C", 0.1667, 0.8333, 0.1718], ["C", 0.0, 0.0, 0.1718], ["C", 0.1667, 0.3333, 0.1718], ["C", 0.3333, 0.6667, 0.1718], ["C", 0.3333, 0.1667, 0.1718], ["C", 0.5, 0.5, 0.1718], ["C", 0.6667, 0.8333, 0.1718], ["C", 0.5, 1.0, 0.1718], ["C", 0.6667, 0.3333, 0.1718], ["C", 0.8333, 0.6667, 0.1718], ["C", 0.8333, 0.1667, 0.1718], ["Si", 1.0, 0.5, 0.2116], ["Si", 0.1667, 0.8333, 0.2116], ["Si", 0.0, 0.0, 0.2116], ["Si", 0.1667, 0.3333, 0.2116], ["Si", 0.3333, 0.6667, 0.2116], ["Si", 0.3333, 0.1667, 0.2116], ["Si", 0.5, 0.5, 0.2116], ["Si", 0.6667, 0.8333, 0.2116], ["Si", 0.5, 1.0, 0.2116], ["Si", 0.6667, 0.3333, 0.2116], ["Si", 0.8333, 0.6667, 0.2116], ["Si", 0.8333, 0.1667, 0.2116], ["C", 0.1667, 0.6667, 0.2248], ["C", 0.3333, 0.0, 0.2248], ["C", 0.1667, 0.1667, 0.2248], ["C", 0.3333, 0.5, 0.2248], ["C", 0.5, 0.8333, 0.2248], ["C", 0.5, 0.3333, 0.2248], ["C", 0.6667, 0.6667, 0.2248], ["C", 0.8333, 0.0, 0.2248], ["C", 0.6667, 0.1667, 0.2248], ["C", 0.8333, 0.5, 0.2248], ["C", 0.0, 0.8333, 0.2248], ["C", 0.0, 0.3333, 0.2248], ["H", 0.1667, 0.6667, 0.2473], ["H", 0.3333, 0.0, 0.2473], ["H", 0.1667, 0.1667, 0.2473], ["H", 0.3333, 0.5, 0.2473], ["H", 0.5, 0.8333, 0.2473], ["H", 0.5, 0.3333, 0.2473], ["H", 0.6667, 0.6667, 0.2473], ["H", 0.8333, 0.0, 0.2473], ["H", 0.6667, 0.1667, 0.2473], ["H", 0.8333, 0.5, 0.2473], ["H", 0.0, 0.8333, 0.2473], ["H", 0.0, 0.3333, 0.2473], ["O", 0.4771, 0.1722, 0.6583], ["O", 0.3211, 0.8288, 0.7835], ["N", 0.0001, 0.0055, 0.9647], ["Ta", 0.4611, 0.3196, 0.6368], ["O", 0.5561, 0.1292, 0.8075], ["O", 0.8885, 0.765, 0.9179], ["Sr", 0.2099, 0.3294, 0.8744], ["O", 0.8051, 0.3104, 0.8512], ["O", 0.7272, 0.6586, 0.8445], ["Ta", 0.2185, 0.7481, 0.8723], ["Ta", 0.8776, 0.6957, 0.8214], ["Ta", 0.8951, 0.1857, 0.7136], ["O", 0.4206, 0.3397, 0.7786], ["O", 0.995, 0.5164, 0.9633], ["Sr", 0.0461, 0.7332, 0.7624], ["O", 0.1414, 0.545, 0.7838], ["O", 0.8302, 0.6557, 0.7289], ["O", 0.1733, 0.3677, 0.6115], ["O", 0.1166, 0.6207, 0.7264], ["Sr", 0.0728, 0.5837, 0.6763], ["O", 0.8442, 0.5449, 0.7963], ["O", 0.9482, 0.3112, 0.6825], ["N", 0.6696, 0.3324, 0.9643], ["O", 0.1756, 0.1825, 0.9206], ["N", 0.2154, 0.0423, 0.8002], ["Ta", 0.0032, 0.1791, 0.9373], ["Sr", 0.826, 0.3134, 0.8009], ["N", 0.1077, 0.5375, 0.8707], ["Sr", 0.2872, 0.0023, 0.93], ["O", 0.0428, 0.0521, 0.8569], ["N", 0.3304, 0.2325, 0.8409], ["N", 0.5375, 0.4984, 0.6124], ["O", 0.0486, 0.7885, 0.665], ["O", 0.655, 0.3305, 0.6129], ["Ta", 0.9786, 0.0072, 0.7728], ["N", 0.5234, 0.4404, 0.7158], ["Sr", 0.9492, 0.8849, 0.6978], ["Ta", 0.9807, 0.6643, 0.9395], ["Sr", 0.3075, 0.2071, 0.7314], ["Sr", 0.5607, 0.9069, 0.7496], ["N", 0.1233, 0.8075, 0.9629], ["N", 0.9875, 0.2822, 0.9063], ["N", 0.9926, 0.9749, 0.6126], ["O", 0.4781, 0.0075, 0.9643], ["O", 0.838, 0.9946, 0.6633], ["N", 0.8484, 0.4775, 0.9102], ["O", 0.6697, 0.8247, 0.9668], ["Ta", 0.7073, 0.547, 0.6993], ["O", 0.2893, 0.4633, 0.8179], ["O", 0.3414, 0.6388, 0.6761], ["Sr", 0.2114, 0.5614, 0.9298], ["O", 0.7853, 0.468, 0.6738], ["O", 0.4889, 0.4864, 0.9652], ["O", 0.2979, 0.9808, 0.8699], ["Sr", 0.8359, 0.6396, 0.6333], ["Ta", 0.6655, 0.3159, 0.9263], ["Sr", 0.0992, 0.2342, 0.6539], ["Ta", 0.3831, 0.0286, 0.7876], ["O", 0.0793, 0.9686, 0.7452], ["O", 0.4267, 0.0766, 0.7506], ["O", 0.0001, 0.5489, 0.6111], ["Ta", 0.1779, 0.0082, 0.8432], ["N", 0.8378, 0.1608, 0.6135], ["Ta", 0.1156, 0.4704, 0.7458], ["O", 0.645, 0.1514, 0.9068], ["Ta", 0.3223, 0.6517, 0.8056], ["O", 0.8255, 0.6718, 0.9666], ["N", 0.6403, 0.8211, 0.6116], ["N", 0.4873, 0.3023, 0.9118], ["N", 0.324, 0.1808, 0.6119], ["O", 0.1574, 0.3325, 0.9633], ["Ta", 0.2813, 0.28, 0.8062], ["O", 0.0808, 0.1986, 0.7902], ["N", 0.2371, 0.4165, 0.7257], ["O", 0.8556, 0.1678, 0.9643], ["Sr", 0.3804, 0.5868, 0.6295], ["N", 0.3311, 0.8341, 0.5989], ["Ta", 0.3747, 0.3455, 0.9366], ["Sr", 0.2555, 0.9579, 0.6396], ["O", 0.4916, 0.7101, 0.7865], ["O", 0.5257, 0.7022, 0.7207], ["Sr", 0.5412, 0.1997, 0.8619], ["O", 0.6955, 0.0613, 0.7066], ["Sr", 0.6145, 0.5879, 0.7645], ["Ta", 0.8411, 0.8531, 0.948], ["O", 0.3599, 0.6922, 0.9649], ["O", 0.3336, 0.7552, 0.8375], ["Sr", 0.593, 0.8462, 0.6789], ["O", 0.3736, 0.7871, 0.8951], ["N", 0.0591, 0.7868, 0.8423], ["O", 0.7056, 0.6857, 0.6757], ["O", 0.1152, 0.7393, 0.9083], ["Sr", 0.7259, 0.2351, 0.6535], ["Ta", 0.9212, 0.3925, 0.8836], ["Sr", 0.8356, 0.8572, 0.8769], ["O", 0.0378, 0.136, 0.706], ["Sr", 0.565, 0.9168, 0.9312], ["O", 0.3275, 0.1844, 0.9657], ["Ta", 0.3942, 0.5181, 0.7001], ["Ta", 0.823, 0.981, 0.6245], ["N", 0.3685, 0.3908, 0.6648], ["O", 0.832, 0.0104, 0.7519], ["N", 0.8834, 0.8319, 0.7934], ["O", 0.8302, 0.9802, 0.9202], ["O", 0.3535, 0.4714, 0.9125], ["N", 0.9246, 0.3143, 0.7454]]}, "structure_after_r2scan": {"lattice_angstrom": [[9.228, 5.328, 0.0], [-9.228, 5.328, 0.0], [0.0, 0.0, 47.604]], "sites_fractional": [["Si", 0.0005, 0.5049, 0.5784], ["Si", 0.1884, 0.8299, 0.5735], ["Si", 0.0042, 0.9961, 0.5772], ["Si", 0.1671, 0.3411, 0.5787], ["Si", 0.3336, 0.6876, 0.5731], ["Si", 0.3301, 0.171, 0.577], ["Si", 0.5116, 0.4972, 0.578], ["Si", 0.6602, 0.8283, 0.5759], ["Si", 0.4809, 0.98, 0.5745], ["Si", 0.6595, 0.3254, 0.5788], ["Si", 0.8342, 0.6659, 0.5671], ["Si", 0.8347, 0.1655, 0.5783], ["C", 0.1599, 0.6581, 0.5597], ["C", 0.3325, 0.0076, 0.5611], ["C", 0.1644, 0.17, 0.5639], ["C", 0.3403, 0.5091, 0.5658], ["C", 0.5051, 0.8341, 0.5595], ["C", 0.4997, 0.3302, 0.5626], ["C", 0.6677, 0.667, 0.5618], ["C", 0.8341, 0.9964, 0.5636], ["C", 0.6611, 0.1589, 0.5657], ["C", 0.8286, 0.4945, 0.5639], ["C", 0.0093, 0.8308, 0.5635], ["C", 0.9983, 0.3362, 0.5643], ["Si", 0.1651, 0.6642, 0.5215], ["Si", 0.3336, 0.0023, 0.5221], ["Si", 0.1658, 0.1679, 0.5238], ["Si", 0.3346, 0.502, 0.5242], ["Si", 0.5017, 0.834, 0.5213], ["Si", 0.4995, 0.3321, 0.5234], ["Si", 0.6656, 0.6665, 0.522], ["Si", 0.8337, 0.0001, 0.5237], ["Si", 0.6644, 0.1643, 0.5242], ["Si", 0.8319, 0.4975, 0.5227], ["Si", 0.0029, 0.8338, 0.5222], ["Si", 0.0, 0.3339, 0.5241], ["C", 0.1667, 0.5, 0.5097], ["C", 0.3333, 0.8333, 0.5097], ["C", 0.1667, 1.0, 0.5097], ["C", 0.3333, 0.3333, 0.5097], ["C", 0.5, 0.6667, 0.5097], ["C", 0.5, 0.1667, 0.5097], ["C", 0.6667, 0.5, 0.5097], ["C", 0.8333, 0.8333, 0.5097], ["C", 0.6667, 1.0, 0.5097], ["C", 0.8333, 0.3333, 0.5097], ["C", 0.0, 0.6667, 0.5097], ["C", 0.0, 0.1667, 0.5097], ["Si", 0.1667, 0.5, 0.4699], ["Si", 0.3333, 0.8333, 0.4699], ["Si", 0.1667, 1.0, 0.4699], ["Si", 0.3333, 0.3333, 0.4699], ["Si", 0.5, 0.6667, 0.4699], ["Si", 0.5, 0.1667, 0.4699], ["Si", 0.6667, 0.5, 0.4699], ["Si", 0.8333, 0.8333, 0.4699], ["Si", 0.6667, 1.0, 0.4699], ["Si", 0.8333, 0.3333, 0.4699], ["Si", 0.0, 0.6667, 0.4699], ["Si", 0.0, 0.1667, 0.4699], ["C", 0.1667, 0.6667, 0.4566], ["C", 0.3333, 0.0, 0.4566], ["C", 0.1667, 0.1667, 0.4566], ["C", 0.3333, 0.5, 0.4566], ["C", 0.5, 0.8333, 0.4566], ["C", 0.5, 0.3333, 0.4566], ["C", 0.6667, 0.6667, 0.4566], ["C", 0.8333, 0.0, 0.4566], ["C", 0.6667, 0.1667, 0.4566], ["C", 0.8333, 0.5, 0.4566], ["C", 0.0, 0.8333, 0.4566], ["C", 0.0, 0.3333, 0.4566], ["Si", 0.1667, 0.6667, 0.417], ["Si", 0.3333, 0.0, 0.417], ["Si", 0.1667, 0.1667, 0.417], ["Si", 0.3333, 0.5, 0.417], ["Si", 0.5, 0.8333, 0.417], ["Si", 0.5, 0.3333, 0.417], ["Si", 0.6667, 0.6667, 0.417], ["Si", 0.8333, 0.0, 0.417], ["Si", 0.6667, 0.1667, 0.417], ["Si", 0.8333, 0.5, 0.417], ["Si", 0.0, 0.8333, 0.417], ["Si", 0.0, 0.3333, 0.417], ["C", 1.0, 0.5, 0.4039], ["C", 0.1667, 0.8333, 0.4039], ["C", 0.0, 0.0, 0.4039], ["C", 0.1667, 0.3333, 0.4039], ["C", 0.3333, 0.6667, 0.4039], ["C", 0.3333, 0.1667, 0.4039], ["C", 0.5, 0.5, 0.4039], ["C", 0.6667, 0.8333, 0.4039], ["C", 0.5, 1.0, 0.4039], ["C", 0.6667, 0.3333, 0.4039], ["C", 0.8333, 0.6667, 0.4039], ["C", 0.8333, 0.1667, 0.4039], ["Si", 1.0, 0.5, 0.3641], ["Si", 0.1667, 0.8333, 0.3641], ["Si", 0.0, 0.0, 0.3641], ["Si", 0.1667, 0.3333, 0.3641], ["Si", 0.3333, 0.6667, 0.3641], ["Si", 0.3333, 0.1667, 0.3641], ["Si", 0.5, 0.5, 0.3641], ["Si", 0.6667, 0.8333, 0.3641], ["Si", 0.5, 1.0, 0.3641], ["Si", 0.6667, 0.3333, 0.3641], ["Si", 0.8333, 0.6667, 0.3641], ["Si", 0.8333, 0.1667, 0.3641], ["C", 0.1667, 0.6667, 0.3509], ["C", 0.3333, 0.0, 0.3509], ["C", 0.1667, 0.1667, 0.3509], ["C", 0.3333, 0.5, 0.3509], ["C", 0.5, 0.8333, 0.3509], ["C", 0.5, 0.3333, 0.3509], ["C", 0.6667, 0.6667, 0.3509], ["C", 0.8333, 0.0, 0.3509], ["C", 0.6667, 0.1667, 0.3509], ["C", 0.8333, 0.5, 0.3509], ["C", 0.0, 0.8333, 0.3509], ["C", 0.0, 0.3333, 0.3509], ["H", 0.1667, 0.6667, 0.3284], ["H", 0.3333, 0.0, 0.3284], ["H", 0.1667, 0.1667, 0.3284], ["H", 0.3333, 0.5, 0.3284], ["H", 0.5, 0.8333, 0.3284], ["H", 0.5, 0.3333, 0.3284], ["H", 0.6667, 0.6667, 0.3284], ["H", 0.8333, 0.0, 0.3284], ["H", 0.6667, 0.1667, 0.3284], ["H", 0.8333, 0.5, 0.3284], ["H", 0.0, 0.8333, 0.3284], ["H", 0.0, 0.3333, 0.3284], ["Si", 0.0012, 0.5033, 0.999], ["Si", 0.162, 0.8301, 0.9989], ["Si", 0.0015, 0.0011, 0.0018], ["Si", 0.1659, 0.3345, 0.9996], ["Si", 0.3389, 0.6724, 0.9985], ["Si", 0.3336, 0.1685, 0.0001], ["Si", 0.4974, 0.4961, 0.9997], ["Si", 0.6649, 0.8319, 0.0022], ["Si", 0.4963, 0.0022, 0.9982], ["Si", 0.6673, 0.3322, 0.9996], ["Si", 0.8312, 0.6639, 0.0021], ["Si", 0.8349, 0.1667, 0.9992], ["C", 0.1685, 0.6673, 0.0124], ["C", 0.3292, 0.9991, 0.0123], ["C", 0.167, 0.1694, 0.0134], ["C", 0.3327, 0.5007, 0.0122], ["C", 0.5015, 0.8375, 0.0131], ["C", 0.5006, 0.3328, 0.0135], ["C", 0.6637, 0.6636, 0.0135], ["C", 0.8332, 0.0003, 0.0136], ["C", 0.6672, 0.1651, 0.0123], ["C", 0.8346, 0.4999, 0.0133], ["C", 0.9983, 0.8326, 0.0138], ["C", 0.9999, 0.3353, 0.0121], ["Si", 0.1671, 0.6668, 0.0522], ["Si", 0.3325, 0.9995, 0.0523], ["Si", 0.1669, 0.1674, 0.053], ["Si", 0.3328, 0.4999, 0.0523], ["Si", 0.5001, 0.8345, 0.0526], ["Si", 0.5001, 0.333, 0.0527], ["Si", 0.6656, 0.6654, 0.0532], ["Si", 0.833, 0.0004, 0.0531], ["Si", 0.6666, 0.1658, 0.0522], ["Si", 0.8338, 0.4998, 0.0529], ["Si", 0.0002, 0.8332, 0.0532], ["Si", 1.0, 0.3341, 0.0524], ["C", 0.1667, 0.5, 0.066], ["C", 0.3333, 0.8333, 0.066], ["C", 0.1667, 1.0, 0.066], ["C", 0.3333, 0.3333, 0.066], ["C", 0.5, 0.6667, 0.066], ["C", 0.5, 0.1667, 0.066], ["C", 0.6667, 0.5, 0.066], ["C", 0.8333, 0.8333, 0.066], ["C", 0.6667, 1.0, 0.066], ["C", 0.8333, 0.3333, 0.066], ["C", 0.0, 0.6667, 0.066], ["C", 0.0, 0.1667, 0.066], ["Si", 0.1667, 0.5, 0.1058], ["Si", 0.3333, 0.8333, 0.1058], ["Si", 0.1667, 1.0, 0.1058], ["Si", 0.3333, 0.3333, 0.1058], ["Si", 0.5, 0.6667, 0.1058], ["Si", 0.5, 0.1667, 0.1058], ["Si", 0.6667, 0.5, 0.1058], ["Si", 0.8333, 0.8333, 0.1058], ["Si", 0.6667, 1.0, 0.1058], ["Si", 0.8333, 0.3333, 0.1058], ["Si", 0.0, 0.6667, 0.1058], ["Si", 0.0, 0.1667, 0.1058], ["C", 0.1667, 0.6667, 0.119], ["C", 0.3333, 0.0, 0.119], ["C", 0.1667, 0.1667, 0.119], ["C", 0.3333, 0.5, 0.119], ["C", 0.5, 0.8333, 0.119], ["C", 0.5, 0.3333, 0.119], ["C", 0.6667, 0.6667, 0.119], ["C", 0.8333, 0.0, 0.119], ["C", 0.6667, 0.1667, 0.119], ["C", 0.8333, 0.5, 0.119], ["C", 0.0, 0.8333, 0.119], ["C", 0.0, 0.3333, 0.119], ["Si", 0.1667, 0.6667, 0.1587], ["Si", 0.3333, 0.0, 0.1587], ["Si", 0.1667, 0.1667, 0.1587], ["Si", 0.3333, 0.5, 0.1587], ["Si", 0.5, 0.8333, 0.1587], ["Si", 0.5, 0.3333, 0.1587], ["Si", 0.6667, 0.6667, 0.1587], ["Si", 0.8333, 0.0, 0.1587], ["Si", 0.6667, 0.1667, 0.1587], ["Si", 0.8333, 0.5, 0.1587], ["Si", 0.0, 0.8333, 0.1587], ["Si", 0.0, 0.3333, 0.1587], ["C", 1.0, 0.5, 0.1718], ["C", 0.1667, 0.8333, 0.1718], ["C", 0.0, 0.0, 0.1718], ["C", 0.1667, 0.3333, 0.1718], ["C", 0.3333, 0.6667, 0.1718], ["C", 0.3333, 0.1667, 0.1718], ["C", 0.5, 0.5, 0.1718], ["C", 0.6667, 0.8333, 0.1718], ["C", 0.5, 1.0, 0.1718], ["C", 0.6667, 0.3333, 0.1718], ["C", 0.8333, 0.6667, 0.1718], ["C", 0.8333, 0.1667, 0.1718], ["Si", 1.0, 0.5, 0.2116], ["Si", 0.1667, 0.8333, 0.2116], ["Si", 0.0, 0.0, 0.2116], ["Si", 0.1667, 0.3333, 0.2116], ["Si", 0.3333, 0.6667, 0.2116], ["Si", 0.3333, 0.1667, 0.2116], ["Si", 0.5, 0.5, 0.2116], ["Si", 0.6667, 0.8333, 0.2116], ["Si", 0.5, 1.0, 0.2116], ["Si", 0.6667, 0.3333, 0.2116], ["Si", 0.8333, 0.6667, 0.2116], ["Si", 0.8333, 0.1667, 0.2116], ["C", 0.1667, 0.6667, 0.2248], ["C", 0.3333, 0.0, 0.2248], ["C", 0.1667, 0.1667, 0.2248], ["C", 0.3333, 0.5, 0.2248], ["C", 0.5, 0.8333, 0.2248], ["C", 0.5, 0.3333, 0.2248], ["C", 0.6667, 0.6667, 0.2248], ["C", 0.8333, 0.0, 0.2248], ["C", 0.6667, 0.1667, 0.2248], ["C", 0.8333, 0.5, 0.2248], ["C", 0.0, 0.8333, 0.2248], ["C", 0.0, 0.3333, 0.2248], ["H", 0.1667, 0.6667, 0.2473], ["H", 0.3333, 0.0, 0.2473], ["H", 0.1667, 0.1667, 0.2473], ["H", 0.3333, 0.5, 0.2473], ["H", 0.5, 0.8333, 0.2473], ["H", 0.5, 0.3333, 0.2473], ["H", 0.6667, 0.6667, 0.2473], ["H", 0.8333, 0.0, 0.2473], ["H", 0.6667, 0.1667, 0.2473], ["H", 0.8333, 0.5, 0.2473], ["H", 0.0, 0.8333, 0.2473], ["H", 0.0, 0.3333, 0.2473], ["O", 0.4866, 0.1641, 0.66], ["O", 0.3528, 0.8267, 0.7839], ["N", 0.9984, 0.9981, 0.9651], ["Ta", 0.4736, 0.3126, 0.6364], ["O", 0.5791, 0.1135, 0.8053], ["O", 0.8972, 0.7602, 0.9175], ["Sr", 0.2154, 0.3124, 0.8752], ["O", 0.8159, 0.291, 0.8514], ["O", 0.7552, 0.6446, 0.8437], ["Ta", 0.2297, 0.7336, 0.872], ["Ta", 0.9065, 0.6828, 0.8209], ["Ta", 0.9243, 0.1667, 0.7136], ["O", 0.4632, 0.3142, 0.7815], ["O", 0.0009, 0.5152, 0.9639], ["Sr", 0.0721, 0.7097, 0.7616], ["O", 0.1719, 0.5379, 0.783], ["O", 0.8544, 0.6398, 0.7298], ["O", 0.1777, 0.365, 0.6122], ["O", 0.1358, 0.5911, 0.7259], ["Sr", 0.0907, 0.5667, 0.6764], ["O", 0.875, 0.5306, 0.7963], ["O", 0.9682, 0.2956, 0.6831], ["N", 0.6757, 0.3357, 0.9646], ["O", 0.1834, 0.1769, 0.9216], ["N", 0.2356, 0.0308, 0.7995], ["Ta", 0.0073, 0.1716, 0.9384], ["Sr", 0.8475, 0.2959, 0.8013], ["N", 0.1162, 0.5248, 0.8715], ["Sr", 0.2946, 0.9969, 0.9301], ["O", 0.0534, 0.0271, 0.8577], ["N", 0.3413, 0.218, 0.8418], ["N", 0.544, 0.4911, 0.6126], ["O", 0.0706, 0.7803, 0.6666], ["O", 0.6584, 0.3209, 0.6135], ["Ta", 0.028, 0.9957, 0.7723], ["N", 0.5508, 0.4284, 0.7163], ["Sr", 0.966, 0.8701, 0.7], ["Ta", 0.99, 0.6623, 0.9396], ["Sr", 0.3405, 0.1776, 0.7195], ["Sr", 0.6064, 0.9024, 0.7523], ["N", 0.1273, 0.806, 0.9631], ["N", 0.996, 0.2742, 0.9069], ["N", 0.993, 0.9631, 0.6127], ["O", 0.4828, 0.0049, 0.9644], ["O", 0.8439, 0.9843, 0.6631], ["N", 0.8571, 0.4665, 0.9102], ["O", 0.675, 0.822, 0.9671], ["Ta", 0.7329, 0.5371, 0.6998], ["O", 0.3242, 0.4566, 0.8151], ["O", 0.3613, 0.6251, 0.678], ["Sr", 0.2151, 0.5505, 0.93], ["O", 0.8096, 0.4608, 0.6734], ["O", 0.4897, 0.4838, 0.9653], ["O", 0.3144, 0.971, 0.87], ["Sr", 0.8597, 0.6416, 0.634], ["Ta", 0.674, 0.3085, 0.9269], ["Sr", 0.1139, 0.2133, 0.6519], ["Ta", 0.4093, 0.0274, 0.7847], ["O", 0.1235, 0.9527, 0.7441], ["O", 0.4541, 0.0638, 0.7475], ["O", 0.0072, 0.5457, 0.6113], ["Ta", 0.1952, 0.9961, 0.843], ["N", 0.8416, 0.154, 0.6139], ["Ta", 0.1423, 0.4483, 0.7464], ["O", 0.6514, 0.1424, 0.9078], ["Ta", 0.3525, 0.6471, 0.8049], ["O", 0.8306, 0.6681, 0.9666], ["N", 0.6388, 0.8156, 0.6119], ["N", 0.4971, 0.296, 0.9121], ["N", 0.3271, 0.1716, 0.6132], ["O", 0.1581, 0.3262, 0.9639], ["Ta", 0.3109, 0.2689, 0.8055], ["O", 0.1116, 0.1896, 0.7892], ["N", 0.2696, 0.3972, 0.7278], ["O", 0.8594, 0.165, 0.9646], ["Sr", 0.3899, 0.5783, 0.6302], ["N", 0.3332, 0.8302, 0.5985], ["Ta", 0.3832, 0.3393, 0.9367], ["Sr", 0.2737, 0.9486, 0.6402], ["O", 0.529, 0.7094, 0.788], ["O", 0.5483, 0.6879, 0.7226], ["Sr", 0.5544, 0.1931, 0.8627], ["O", 0.7223, 0.0469, 0.7091], ["Sr", 0.6343, 0.5666, 0.7655], ["Ta", 0.843, 0.8458, 0.9476], ["O", 0.3592, 0.6893, 0.9652], ["O", 0.3528, 0.732, 0.8385], ["Sr", 0.6059, 0.8334, 0.6811], ["O", 0.3822, 0.7729, 0.8956], ["N", 0.0887, 0.7735, 0.8412], ["O", 0.7251, 0.6758, 0.6771], ["O", 0.1261, 0.7314, 0.9082], ["Sr", 0.7406, 0.2275, 0.6547], ["Ta", 0.9288, 0.379, 0.8839], ["Sr", 0.8339, 0.8411, 0.8764], ["O", 0.0703, 0.122, 0.7027], ["Sr", 0.5665, 0.9064, 0.9318], ["O", 0.331, 0.1794, 0.9659], ["Ta", 0.4183, 0.5056, 0.7014], ["Ta", 0.8242, 0.973, 0.6244], ["N", 0.3854, 0.3777, 0.6661], ["O", 0.8829, 0.9956, 0.7491], ["N", 0.9196, 0.8207, 0.7928], ["O", 0.835, 0.9737, 0.9197], ["O", 0.3603, 0.4635, 0.9123], ["N", 0.952, 0.2898, 0.7461]]}, "definitions": "The barrier for holes is the channel's valence edge less the insulator's, and that for electrons is the insulator's conduction edge less the channel's. By our own rule, the glass's valence edge passes over one filled level for every 20 anions, which in oxides usually puts it 0.2 to 0.7 eV under the highest, and with nitrogen can put it further. Its conduction edge passes over up to as many empty levels that are spread over fewer than ten atoms.", "run_times": ["r²SCAN and HSE06 on the channel's crystal (8 atoms): 8 s on 16 vCPUs (Intel Xeon).", "melt, quench and vibrations of the glass with PET-MAD, 6 runs (101 atoms): 1,736 to 1,939 s each on 4 vCPUs (AMD EPYC).", "r²SCAN relaxation of the glass in the DFT code, 6 runs (101 atoms): 140 to 644 s each on 16 vCPUs (AMD EPYC, Intel Xeon).", "levels of the glass in the DFT code, once with HSE06 and twice with dielectric-dependent PBE0, 6 runs (101 atoms): 223 to 635 s each on 16 vCPUs (AMD EPYC, Intel Xeon).", "melt and quench of the insulator on the channel with PET-MAD, 10 runs (274 atoms): 1,279 to 1,775 s each on 16 vCPUs (AMD EPYC).", "r²SCAN relaxation of the stack in the DFT code, 10 runs (370 atoms): 214 to 928 s each on 16 vCPUs (AMD EPYC, Intel Xeon)."]}